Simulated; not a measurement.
{"formula": "PbSn2Se3", "space_group": "P-3m1", "property": "optical response and colour of a metal", "method": {"name": "r²SCAN+rVV10", "program": "dft", "known_error": "In our tests on 21 metals, its reflectance near 633 nm missed the measured one by 4 percentage points in the median, but by 19 to 28 in copper, TiN and AuAl₂, and in an earlier test by 38 in VN."}, "notes": ["The spectrum is that of independent particles, without local fields or spin–orbit coupling. The free electrons' damping isn't calculated, but taken as 0.1 eV. The transitions between bands are smeared by 0.1 eV, and their lifetimes, which would smooth peaks and dips, are left out.", "A reflectance is a flat surface's at normal incidence, and the colour is that of its mirror reflection in daylight. They and ε are means over polarisations. The film is free-standing and has that mean ε, and the sunlight is AM1.5G. The sphere is far smaller than the wavelength, and a value for a range is a mean over photon energy.", "The remaining notes are on the crystal's structure and ground state.", "The ground state's two gaps alone don't show whether spin–orbit coupling has inverted the bands."], "caution": "Some of these results are doubtful; see the notes after them.", "structure": {"cell": {"a": 4.268, "c": 10.456}, "sites": [["Pb", "1a", 0, 0, 0], ["Sn", "2d", "1/3", "2/3", 0.3364], ["Se", "1b", 0, 0, 0.5], ["Se", "2d", "1/3", "2/3", 0.8262]], "relaxed_in": "r²SCAN+rVV10", "starting_structure": "a calculated one from the Materials Project"}, "values": {"unscreened_plasma_energy_of_free_electrons_eV": null, "polarisation_of_plasmon_and_onset": "none, as they are those of the mean ε", "lowest_plasmon_eV": null, "interband_onset_eV": null, "reflectance_percent": {"450 nm": 64, "550 nm": 59, "633 nm": 58, "650 nm": 58}, "permittivity_at_633_nm": {"ε1": 21, "ε2": 36}, "interband_ε2": {"0.5 eV": 9.4, "0.75 eV": 9.8, "1 eV": 12, "1.25 eV": 17, "1.5 eV": 21, "2 eV": 37, "3 eV": 24, "5 eV": 4.2}, "colour_CIELAB": {"L*": 82, "a*": 0, "b*": -4, "C*": 4}, "sunlight_absorbed_by_an_opaque_piece_percent": 44, "daylight_through_a_10_nm_film_percent": 11, "width_of_hyperbolic_range_eV": 0.0, "absorption_of_a_small_sphere_in_water_um2_per_um3": {"400 to 700 nm": 7.5, "700 to 1350 nm": 1.8}, "mean_interband_ε2_from_800_to_2500_nm": 14}, "ground_state": {"method": "r²SCAN+rVV10", "program": "dft", "energy_above_hull_meV_per_atom": 31, "magnetic_order": "none"}, "notes_on_the_results": {"notes": ["In this method it is a semimetal, whose few free carriers depend on how the Fermi level is smeared. Their plasma energy comes out about 0.3 eV (0.3 across c and 0.4 along c), which is too rough to count as a value, and the plasmon gets none either.", "Up to 8 eV, the mean ε₂ of the transitions between bands has local peaks of 38 at 2.4 eV and 4.7 at 7.4 eV. It is already over 1 at 0.3 eV, the lowest energy that is looked at, so no onset is given.", "The absorption of a small sphere of it in water has no strong, clear peak between 0.5 and 5 eV, but rises to 112 μm² per μm³ by 5 eV. The sphere's plasmon needs ε₁ near −3.5 and a small ε₂.", "From 6.91 eV to 7.05 eV, ε₁ is negative for one polarisation and positive for another. But to count as hyperbolic it has to be larger in size than ε₂ in both, and no such range is 0.05 eV wide. Within that stretch it comes nearest at 6.97 eV, where ε is −0.15 + 3.1i across c and 0.14 + 3.1i along c.", "The remaining notes are on the crystal's structure and ground state.", "The ground state's bands, in r²SCAN+rVV10, touch or overlap only slightly, and that functional can close a real gap."]}, "run_times": {"this_property": ["r²SCAN+rVV10 single point with independent-particle optics (6 atoms, 243 k-points, 91 bands, k·p interpolation between the k-points): 79 s on 4 vCPUs (Intel Xeon)."]}}